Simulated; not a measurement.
{"formula": "Li4MnFe3(BO3)4", "space_group": "P1", "property": "electric field gradients and quadrupole couplings", "method": {"name": "r²SCAN+U (U = 1.7 eV on Mn and 2.5 eV on Fe)", "program": "dft", "known_error": "In our tests on 74 crystals, none a known magnet or with a U, 83 quadrupole couplings lay typically 10% from the measured ones, but small ones can be far off, and in four salts with nearly degenerate d orbitals Fe's Mössbauer splittings were mostly 1.6 to 3 times too large."}, "notes": ["The gradients are for atoms at rest. Vzz is the tensor's principal value of largest size. A coupling is the size of eQVzz/h, for the isotope's tabulated quadrupole moment Q (Stone, IAEA, INDC(NDS)-0833, 2021). A site's number counts its element's sites in the structure's order.", "The gradients are those of the magnetic state, whose order, uneven filling of the orbitals or slight distortion can give a site a gradient or an asymmetry that the structure's symmetry forbids. Where it makes a site's atoms differ, the largest is given. An NQR line leaves out the hyperfine field of that order, which would split it.", "The remaining notes are on the crystal's structure and ground state.", "In our tests on oxides, the gap in r²SCAN with a U missed measured ones by 0.5 eV on average, and was about as often too wide as too narrow.", "r²SCAN+U can choose the wrong magnetic order, or give one to a crystal that really has none."], "caution": "Some of these results are doubtful; see the notes after them.", "structure": {"cell": {"a": 5.166, "b": 5.158, "c": 10.193, "alpha": 90.54, "beta": 90.74, "gamma": 119.95}, "sites": [["Li", "1a", 0, 0, 0], ["Li", "1a", 0.0129, 0.9886, 0.498], ["Li", "1a", 0.3235, 0.3314, 0.2509], ["Li", "1a", 0.34, 0.3068, 0.7508], ["Mn", "1a", 0.3337, 0.6582, 0.9684], ["Fe", "1a", 0.671, 0.9727, 0.716], ["Fe", "1a", 0.6614, 0.3241, 0.4699], ["Fe", "1a", 0.9826, 0.6543, 0.219], ["B", "1a", 0.3355, 0.6599, 0.4601], ["B", "1a", 0.6669, 0.9919, 0.2125], ["B", "1a", 0.6667, 0.3199, 0.9593], ["B", "1a", 1.0014, 0.6515, 0.7089], ["O", "1a", 0.0264, 0.9293, 0.6947], ["O", "1a", 0.0852, 0.6831, 0.4327], ["O", "1a", 0.2476, 0.6305, 0.7468], ["O", "1a", 0.3166, 0.3844, 0.4469], ["O", "1a", 0.3893, 0.2918, 0.9447], ["O", "1a", 0.4111, 0.7218, 0.1844], ["O", "1a", 0.6028, 0.9083, 0.4985], ["O", "1a", 0.6455, 0.2384, 0.2504], ["O", "1a", 0.7028, 0.0765, 0.9296], ["O", "1a", 0.7292, 0.3961, 0.6825], ["O", "1a", 0.9091, 0.5874, 0.0016], ["O", "1a", 0.9443, 0.0174, 0.1985]], "relaxed_in": "r²SCAN+U (U = 1.7 eV on Mn and 2.5 eV on Fe)", "starting_structure": "a calculated one from the Materials Project"}, "values": {"sites": {"Li1": {"Vzz_1e21_V_per_m2": 0.118, "asymmetry": 0.24, "isotope": "7Li", "quadrupole_coupling_size_MHz": 0.114, "highest_NQR_line_MHz": 0.058}, "Li2": {"Vzz_1e21_V_per_m2": 0.108, "asymmetry": 0.08, "isotope": "7Li", "quadrupole_coupling_size_MHz": 0.104, "highest_NQR_line_MHz": 0.052}, "Li3": {"Vzz_1e21_V_per_m2": 0.081, "asymmetry": 0.63, "isotope": "7Li", "quadrupole_coupling_size_MHz": 0.079, "highest_NQR_line_MHz": 0.042}, "Li4": {"Vzz_1e21_V_per_m2": 0.055, "asymmetry": 0.96, "isotope": "7Li", "quadrupole_coupling_size_MHz": 0.053, "highest_NQR_line_MHz": 0.03}, "Mn": {"Vzz_1e21_V_per_m2": 2.61, "asymmetry": 0.44, "isotope": "55Mn", "quadrupole_coupling_size_MHz": 20.9, "highest_NQR_line_MHz": 6.05}, "Fe1": {"Vzz_1e21_V_per_m2": 16.6, "asymmetry": 0.21}, "Fe2": {"Vzz_1e21_V_per_m2": 17.5, "asymmetry": 0.15}, "Fe3": {"Vzz_1e21_V_per_m2": 16.4, "asymmetry": 0.13}, "B1": {"Vzz_1e21_V_per_m2": 2.73, "asymmetry": 0.02, "Vzz_axis": "at 89° to its shortest bond (to O)", "isotope": "11B", "quadrupole_coupling_size_MHz": 2.68, "highest_NQR_line_MHz": 1.34}, "B2": {"Vzz_1e21_V_per_m2": 2.7, "asymmetry": 0.02, "Vzz_axis": "at 89° to its shortest bond (to O)", "isotope": "11B", "quadrupole_coupling_size_MHz": 2.65, "highest_NQR_line_MHz": 1.33}, "B3": {"Vzz_1e21_V_per_m2": 2.76, "asymmetry": 0.06, "Vzz_axis": "at 89° to its shortest bond (to O)", "isotope": "11B", "quadrupole_coupling_size_MHz": 2.71, "highest_NQR_line_MHz": 1.36}, "B4": {"Vzz_1e21_V_per_m2": 2.71, "asymmetry": 0.01, "Vzz_axis": "at 89° to its shortest bond (to O)", "isotope": "11B", "quadrupole_coupling_size_MHz": 2.66, "highest_NQR_line_MHz": 1.33}, "O1": {"Vzz_1e21_V_per_m2": 5.93, "asymmetry": 0.94, "isotope": "17O", "quadrupole_coupling_size_MHz": 3.67, "highest_NQR_line_MHz": 0.981}, "O2": {"Vzz_1e21_V_per_m2": -6.03, "asymmetry": 0.85, "isotope": "17O", "quadrupole_coupling_size_MHz": 3.73, "highest_NQR_line_MHz": 1.01}, "O3": {"Vzz_1e21_V_per_m2": 5.73, "asymmetry": 0.95, "isotope": "17O", "quadrupole_coupling_size_MHz": 3.55, "highest_NQR_line_MHz": 0.946}, "O4": {"Vzz_1e21_V_per_m2": 5.68, "asymmetry": 0.65, "isotope": "17O", "quadrupole_coupling_size_MHz": 3.51, "highest_NQR_line_MHz": 0.986}, "O5": {"Vzz_1e21_V_per_m2": 5.33, "asymmetry": 0.88, "isotope": "17O", "quadrupole_coupling_size_MHz": 3.3, "highest_NQR_line_MHz": 0.89}, "O6": {"Vzz_1e21_V_per_m2": 5.33, "asymmetry": 0.98, "isotope": "17O", "quadrupole_coupling_size_MHz": 3.3, "highest_NQR_line_MHz": 0.876}, "O7": {"Vzz_1e21_V_per_m2": 5.53, "asymmetry": 0.92, "isotope": "17O", "quadrupole_coupling_size_MHz": 3.42, "highest_NQR_line_MHz": 0.918}, "O8": {"Vzz_1e21_V_per_m2": 5.73, "asymmetry": 0.96, "isotope": "17O", "quadrupole_coupling_size_MHz": 3.55, "highest_NQR_line_MHz": 0.943}, "O9": {"Vzz_1e21_V_per_m2": -6.11, "asymmetry": 0.8, "isotope": "17O", "quadrupole_coupling_size_MHz": 3.78, "highest_NQR_line_MHz": 1.03}, "O10": {"Vzz_1e21_V_per_m2": 5.18, "asymmetry": 0.97, "isotope": "17O", "quadrupole_coupling_size_MHz": 3.2, "highest_NQR_line_MHz": 0.851}, "O11": {"Vzz_1e21_V_per_m2": -5.76, "asymmetry": 0.89, "isotope": "17O", "quadrupole_coupling_size_MHz": 3.56, "highest_NQR_line_MHz": 0.96}, "O12": {"Vzz_1e21_V_per_m2": 5.97, "asymmetry": 0.96, "isotope": "17O", "quadrupole_coupling_size_MHz": 3.7, "highest_NQR_line_MHz": 0.984}}}, "ground_state": {"method": "r²SCAN+U", "program": "dft", "energy_above_hull_meV_per_atom": 2, "magnetic_order": "antiferromagnetic"}, "notes_on_the_results": {"notes": ["By Löwdin's projections, B1's p orbital along the axis of Vzz holds 0.54 electrons, and the two across it 0.64 each on average; B3's p orbital along the axis of Vzz holds 0.55 electrons, and the two across it 0.65 each on average; B4's p orbital along the axis of Vzz holds 0.55 electrons, and the two across it 0.64 each on average. These counts move charge from anions to cations, so they compare only between sites with like neighbours, and to about 0.03 electron. In our tests an imbalance of under 0.2 electron followed the gradient poorly.", "Where the asymmetry is near 1, Vzz's sign and axis say little.", "The remaining notes are on the crystal's structure and ground state.", "The lowest calculated mixture of competing phases rests on the fitted energy of Fe, with which that metal's compounds are usually off by 0.1 eV for each of its atoms, and seldom by over 0.3. Alloys and other metal-rich compounds of Fe are left out in r²SCAN+U, and one of them might lower the mixture.", "The electrons with a U may settle in several states, and this is the lowest that a search found in this cell."]}, "run_times": {"this_property": ["r²SCAN+U single point with electric field gradients (48 atoms, 84 k-points, spin-polarised): 4.7 min on 16 vCPUs (Intel Xeon).", "r²SCAN+U single point (48 atoms, 84 k-points, spin-polarised): 3.1 min on 16 vCPUs (AMD EPYC).", "Together these used 2.1 vCPU-hours."]}}